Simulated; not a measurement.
{"step": "RuF5* → RuF4* + F*", "covered_by": "F*, 12 in the cell, or 11.2 a nm²", "face": "RuAl(100)", "about": "Part of a network of reactions for the thermal atomic layer deposition of RuAl on itself. The slab was cut from the crystal at rev-vdW-DF2's lattice (a = 2.993 Å), and is 8.8 Å thick, with its lowest 57% of atoms held and Al outermost. In rev-vdW-DF2 it had the lowest surface energy of 8 endings of 5 low-index faces that aren't polar, each in its smallest cell, at chemical potentials midway between those of the film's equilibria with its two neighbouring solids. In rev-vdW-DF2's tests of this slab with Cl, CO and an adatom, a finer k-mesh than the energies' moved an energy of adsorption by up to 0.02 eV (0.9%), a wider cell (where the site was the same) by 0.02 eV (0.9%), and more held layers by 0.02 eV (1.2%), where the percentages are of those energies' mean size.", "method": "Plane-wave PAW DFT in our DFT code. rev-vdW-DF2 made the structures and vibrations, from starts that learned potentials proposed, and r²SCAN+rVV10, optB88-vdW and RPBE are single points on those structures. optB88-vdW is close kin to rev-vdW-DF2, so their agreement shows little. RPBE has no dispersion, so it binds large fragments too weakly, to the slab and to each other. A star marks what is adsorbed. Energies are electronic, with no zero-point energy unless they say so. PET-MAD ran with D3 dispersion. The slab is Al48Ru36, with its lowest 48 atoms held, in a cell of 1.07 nm² by 25 Å, with a dipole correction. Its k-mesh is 2×2 shifted for structures and 3×3 for energies, which are extrapolated from a Gaussian smearing of 0.2 eV. Each energy had a search for lower electronic states. rev-vdW-DF2's also tested for a magnet, and the other methods have spin only where it found one. In a bond or a structure the slab's atoms are marked (s) and the layer's (l), and z is from the slab's highest atom under the layer alone. Atoms count as bonded within 1.22 times the sum of their covalent radii plus 0.1 Å, and hollows of different stacking aren't told apart. Wavenumbers are with the slab held still, so by the reduced mass the stretch of a bond to one of its atoms is too low, by up to about half where that atom is much the lighter. The layer is held still too, so the stretch of a heavy atom's bond to one of its light atoms can be several times too low. The layer's copies are spectators, and whatever the equation names is added to them. Every structure has that same count, which stay whole on the slab but are arranged anew, and its energy is taken against the layer alone, as its own search arranged it, which needn't be the lowest way. What is added can squeeze the spectators into the rest of a small cell, which can cost more than on a wide face at this coverage. Only a metal atom that is added, bare or in a complex, may bond to spectators, and not if one of its ligands is their like. Any other bond to one counts as another species, and so as another step. Whether such a layer would form, or last at a process's temperature, isn't tested here. Each reactant and product is at its lowest found, in a cell of its own with the whole layer. But RuF5* was sought by landing the free molecule, so a lower form may lie behind a barrier. A path may pass through such a form, and the values still count from the given one.", "the_layer_alone_in_rev-vdW-DF2": {"copies_by_their_bonds": {"F to 2 Al": 9, "F to 1 Al": 3}, "it_rebuilds_the_face": "It moves atoms of the slab by up to about 0.9 Å."}, "search": "The learned potential PET-MAD began 18 scans and 40 guesses with the bonds half made, tried tops in 112 further arrangements of the spectators, and refined the lowest. DFT tried 3 of its lowest paths, and a lower one may exist. Moves between sites, of the spectators too, are taken to be faster than the step.", "known_errors": ["Against 15 barriers of small molecules on Ru, Rh, Ir and NiAl, derived from measurements (three are those of functionals that match molecular beams, one of them RPBE), the mean absolute error was 0.41 eV (46% of the mean size) in rev-vdW-DF2, 0.50 (55%) in r²SCAN+rVV10, 0.35 (39%) in optB88-vdW and 0.16 (18%) in RPBE. On average rev-vdW-DF2 put the 7 from the gas 0.56 eV (77%) too low, the 5 splittings on the surface 0.29 eV (31%) too low and the 3 recombinations 0.28 eV (22%) too high. In rev-vdW-DF2, 29 differences between them of over 0.2 eV (0.87 on average) were 58% off, and 86% had the right sign. So rev-vdW-DF2 missed our pass mark (0.2 eV and 25%, with differences under 50% off and 85% right in sign). RPBE met it. Trends between faces are barely tested. No measured case had a halogen, a precursor or a large ligand, or was on Mo or a silicide.", "In all 26 whole reactions that were checked against tabulated enthalpies (of metal halides, carbonyls and RuO₄), all four methods put the way from the gaseous precursor to the film too far uphill, by a mean 1.6 to 1.9 eV a molecule (47% to 57% of the mean size). Their spread doesn't show this error, and how it's shared among the steps is unknown.", "That check is of clean faces. Among spectators only two values were checked, water's binding among O on Ru and CO's barrier to burning among O on Rh (with 0.44 of a layer, against the measured 0.5), and the mean absolute error was 0.18 eV (20% of the mean size) in rev-vdW-DF2, 0.33 (37%) in r²SCAN+rVV10, 0.18 (21%) in optB88-vdW and 0.27 (30%) in RPBE. These are too few for a pass.", "A lower arrangement may exist. A fragment that is no step's reactant has seldom had such a start.", "Of 161 random states and tops on covered faces, a search twice as long from another seed found one lower by over 0.1 eV for 29 (18%), by 1.12 eV at most, and only a higher one for 25. It found one for 1 of the 2 that had none.", "In 14 random cases with no spin in the narrower cells, VASP's r²SCAN+rVV10 gave the saddles' heights over their two ends within 0.008 eV of this program's on average (1.0% of their mean size), and 0.04 eV at worst."], "outcome": "The top is a saddle that was converged on DFT's forces, with a negative curvature along its mode. DFT relaxations from its two sides gave the structures before and after it. Those could stop at 0.05 eV/Å, so either may be a shelf and no true minimum.", "top_above_the_reactants_eV": {"covered": {"rev-vdW-DF2": 0.7, "r²SCAN+rVV10": 0.6, "optB88-vdW": 0.66, "RPBE": 0.69, "range": "0.10 eV, 15% of their mean size (0.10 eV without RPBE)"}, "clean": {"rev-vdW-DF2": 0.65, "r²SCAN+rVV10": 0.72, "optB88-vdW": 0.62, "RPBE": 0.56}}, "top_above_the_free_molecule_eV": {"covered": {"rev-vdW-DF2": -4.43, "r²SCAN+rVV10": -5.33, "optB88-vdW": -4.85, "RPBE": -2.17, "range": "3.16 eV, 75% of their mean size (0.90 eV without RPBE)", "signs": "agree"}, "clean": {"rev-vdW-DF2": -8.28, "r²SCAN+rVV10": -8.49, "optB88-vdW": -8.57, "RPBE": -7.21}}, "top_above_the_products_eV": {"covered": {"rev-vdW-DF2": 1.98, "r²SCAN+rVV10": 1.97, "optB88-vdW": 2.02, "RPBE": 1.73, "range": "0.29 eV, 15% of their mean size (0.05 eV without RPBE)"}, "clean": {"rev-vdW-DF2": 2.47, "r²SCAN+rVV10": 2.52, "optB88-vdW": 2.51, "RPBE": 2.39}}, "reaction_energy_eV": {"covered": {"rev-vdW-DF2": -1.28, "r²SCAN+rVV10": -1.37, "optB88-vdW": -1.36, "RPBE": -1.05, "range": "0.32 eV, 25% of their mean size (0.09 eV without RPBE)", "signs": "agree"}, "clean": {"rev-vdW-DF2": -1.83, "r²SCAN+rVV10": -1.8, "optB88-vdW": -1.89, "RPBE": -1.83}}, "rise_of_the_top_from_the_clean_face_eV": {"rev-vdW-DF2": 3.84, "r²SCAN+rVV10": 3.16, "optB88-vdW": 3.72, "RPBE": 5.04, "range": "1.88 eV, 48% of their mean size (0.68 eV without RPBE)", "signs": "agree"}, "rates": {"about": "By transition-state theory, at kT/h over the highest in free energy of the top and the two sides, with no tunnelling, diffusion or count of equivalent paths. Where two fragments meet, a constant is per site, and is to be multiplied by both coverages. The adsorbate's atoms vibrate harmonically on a rigid slab, with imaginary modes and those under 50 cm⁻¹ raised to that, which understates the entropy of what is loosely bound. They leave out the layer's own vibrations and the entropy of its arrangements.", "°C": [200, 300, 400], "forward": {"rev-vdW-DF2_zero_point_change_to_the_top_eV": -0.03, "rev-vdW-DF2_prefactor_over_the_top_at_300_°C_per_s": "7.9e+12", "log10_rate_constant_per_s": {"rev-vdW-DF2": [5.7, 7.0, 7.9], "r²SCAN+rVV10": [6.8, 7.9, 8.7], "optB88-vdW": [6.2, 7.4, 8.2], "RPBE": [5.8, 7.1, 8.0], "range": [1.1, 0.9, 0.8], "range_without_RPBE": [1.1, 0.9, 0.8]}}, "backward": {"rev-vdW-DF2_zero_point_change_to_the_top_eV": -0.02, "rev-vdW-DF2_prefactor_over_the_top_at_300_°C_per_s": "1.1e+13", "log10_rate_constant_per_s": {"rev-vdW-DF2": [-7.8, -4.1, -1.5], "r²SCAN+rVV10": [-7.7, -4.0, -1.5], "optB88-vdW": [-8.2, -4.5, -1.8], "RPBE": [-5.2, -2.0, 0.3], "range": [3.0, 2.5, 2.1], "range_without_RPBE": [0.5, 0.5, 0.3]}}, "from_the_gas": {"about": "Of an ideal gas that is trapped at every collision, and then either leaves or takes this step, on 15 sites a nm². It assumes a free way to where the path begins, which may be a ready hole in the layer, so the real chance may be orders of magnitude lower.", "collisions_per_site_and_s_at_10_Pa": [5800.0, 5200.0, 4800.0], "log10_chance_per_collision_if_the_way_in_is_free": {"rev-vdW-DF2": [0.0, 0.0, 0.0], "r²SCAN+rVV10": [0.0, 0.0, 0.0], "optB88-vdW": [0.0, 0.0, 0.0], "RPBE": [0.0, 0.0, 0.0], "range": [0.0, 0.0, 0.0], "range_without_RPBE": [0.0, 0.0, 0.0]}}}, "in_rev-vdW-DF2": {"apart": {"RuF5*": "Ru to 4 Al and 1 Ru; F to 1 Al (×4)", "RuF4*": "Ru to 4 Al and 1 Ru; F to 1 Al (×4)", "F*": "F to 2 Al"}, "along_the_path": {"before": {"eV_against_the_top_on_the_structures_mesh": -0.71, "parting_Ru1–F4_Å": 2.07, "bonded": "Ru to 4 Al and 1 Ru; F to 1 Al (×4)"}, "top": {"eV_against_the_top_on_the_structures_mesh": 0.0, "parting_Ru1–F4_Å": 2.45, "bonded": "Ru to 4 Al and 1 Ru; F to 1 Al (×4)"}, "after": {"eV_against_the_top_on_the_structures_mesh": -1.07, "parting_Ru1–F4_Å": 3.64, "bonded": "Ru to 4 Al and 1 Ru; F to 1 Al (×4); F to 2 Al"}}, "at_the_top": {"bonds_to_the_slab_Å": {"Ru1–Al(s)": [2.8, 2.82, 2.89, 2.95], "Ru1–Ru(s)": [3.05], "F2–Al(s)": [1.79], "F3–Al(s)": [1.78], "F4–Al(s)": [1.73], "F5–Al(s)": [1.77]}, "own_bonds_Å": {"Ru1–F2": 2.07, "Ru1–F3": 2.09, "Ru1–F5": 2.06, "Ru1–F6": 1.88}, "bader_charge_e": -2.62, "bader_charges_e": {"Ru1": 1.06, "F2": -0.77, "F3": -0.78, "F4": -0.83, "F5": -0.78, "F6": -0.52}, "work_function_eV": {"the_layer_alone": 6.3, "with_it": 6.35}, "moment_of_the_cell_μB": 1.09, "wavenumbers_cm-1": "148i 72 81 125 131 151 196 230 239 261 356 375 407 448 455 457 521 578", "to_the_nearest_spectators_Å": ["F2–F(l) 2.42", "F4–F(l) 2.47", "F4–F(l) 2.65"], "structure_Å": "Ru1 0.00 0.00 1.06; F2 -0.05 -2.07 1.06; F3 -0.38 2.06 0.99; F4 2.06 1.28 0.73; F5 -2.03 -0.32 0.85; F6 1.14 -0.25 2.54; Ru(s) 0.17 -0.06 -1.98; Al(s) -0.28 2.10 -0.79; Al(s) 2.34 0.35 -0.70; Al(s) -2.06 -0.48 -0.91; Al(s) 0.52 -2.17 -0.63; F(l) 1.98 -3.02 0.15; F(l) 3.49 -0.70 0.30; F(l) 2.87 3.78 0.47"}}, "doubts": ["The barrier to getting through the layer from the gas has no estimate here, and may be what limits this step.", "Some of these results are doubtful; see the notes after them."], "notes_on_the_results": {"doubts": ["RuF5*, with the layer, moves an atom of the slab by about 1.16 Å, so it doesn't simply lie on the face as that was cut.", "On PET-MAD 50 of 112 starts of RuF5* on the clean face broke up, so it may split as it lands. Its state is only the lowest that stayed whole.", "RuF4*, with the layer, moves an atom of the slab by about 1.17 Å, so it doesn't simply lie on the face as that was cut.", "F*, with the layer, moves an atom of the slab by about 0.97 Å, so it doesn't simply lie on the face as that was cut.", "The top, with the layer, moves an atom of the slab by about 1.2 Å, so it doesn't simply lie on the face as that was cut."]}, "run_times": ["a search for a fragment's layers with the learned potential PET-MAD (109 atoms): 2,915 s on 16 vCPUs (AMD EPYC).", "anneals by molecular dynamics, and relaxations with a learned potential, and not DFT (96 atoms): 116 s on one shared H100.", "relaxations with a learned potential, and not DFT (96 atoms): 2 s on one shared H100.", "rev-vdW-DF2 relaxation of a slab in our DFT code, 5 runs (96 atoms): 59 to 95 s each on 16 vCPUs (AMD EPYC).", "rev-vdW-DF2 single point on a slab in our DFT code, with a search for lower electronic states, 2 runs (96 atoms): 20 to 349 s each on 16 vCPUs (AMD EPYC).", "a search for a fragment's poses with the learned potential PET-MAD (90 atoms): 1,112 s on 16 vCPUs (Intel Xeon).", "a search for a step's saddles with the learned potential PET-MAD, 2 runs (90 to 102 atoms): 669 to 1,325 s each on 16 vCPUs (AMD EPYC).", "a search for a fragment's poses among spectators with the learned potential PET-MAD (102 atoms): 1,279 s on 16 vCPUs (Intel Xeon).", "rev-vdW-DF2 search for a saddle and its ends in our DFT code, with the learned potential PET-MAD choosing the steps (102 atoms): 3,102 s on 16 vCPUs (Intel Xeon).", "r²SCAN+rVV10 single point on a slab in our DFT code, with a search for lower electronic states (96 atoms): 154 s on 16 vCPUs (AMD EPYC).", "optB88-vdW single point on a slab in our DFT code, with a search for lower electronic states (96 atoms): 72 s on 16 vCPUs (AMD EPYC).", "RPBE single point on a slab in our DFT code, with a search for lower electronic states (96 atoms): 43 s on 16 vCPUs (AMD EPYC).", "rev-vdW-DF2 single point on a slab in our DFT code, with a search for lower electronic states (102 atoms): 253 s on 32 vCPUs (Intel Xeon).", "r²SCAN+rVV10 single point on a slab in our DFT code, with a search for lower electronic states (102 atoms): 770 s on 32 vCPUs (AMD EPYC).", "optB88-vdW single point on a slab in our DFT code, with a search for lower electronic states (102 atoms): 203 s on 32 vCPUs (Intel Xeon).", "RPBE single point on a slab in our DFT code, with a search for lower electronic states (102 atoms): 136 s on 32 vCPUs (AMD EPYC).", "rev-vdW-DF2 force constants of an adsorbate by finite differences in our DFT code (102 atoms): 1,072 s on 16 vCPUs (Intel Xeon)."]}